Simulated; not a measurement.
{"formula": "KMg3In2", "space_group": "Immm", "property": "orbital make-up of the electronic states", "method": {"name": "r²SCAN, with Löwdin's projections of the states", "program": "our DFT code", "known_error": "In our tests on 61 crystals, our DFT code and VASP agreed within 0.05 eV on a centre and 1 point on a share nine times in ten, but another choice of orbitals often changes a share by 10 to 60% of itself, and typically moves a centre by 0.1 eV, or by 0.3 for an early metal's d and 0.7 for a metal's p."}, "notes": ["Our DFT code projects the states on free atoms' orbitals, made orthogonal by Löwdin's method, and our own script averages over energy, so counts and shares are approximate.", "A shell's centre is the mean energy of the middle 80% of its filled states, over all its element's atoms, and its marks are the means around their 10% and 90% points. Its count includes its share of the bonds, so a formally empty shell has one too.", "Energies are from the Fermi level, and states are counted down to −17 eV. A shell may have gaps between its marks, so its centre is a mean and needn't be a level. Weight in a distant band can pull a mark far out, and the centre too.", "Densities of states are of both spins, and are converged to about 5%, except beside narrow peaks and in dips. Those at the Fermi level are averaged over about 0.1 eV, so beside a steep edge they take in its tail.", "The empty d shell of K isn't projected on, though those of Ca, Sr and Ba are. So the other atoms' figures take in part of that weight, and can read up to about a fifth higher than they would beside one of those three.", "The rest of the states lies in shells that aren't named, such as most elements' outer s, or in no orbital, as between the atoms. Most metals' empty p shells aren't projected on, so their neighbours' counts and shares take in part of that weight.", "These states are calculated without spin–orbit coupling, which would split In 5p."], "values": {"filled_shells": {"K 3p": {"electrons_per_atom": 6.0, "centre_eV": -15.07, "lower_mark_eV": -15.3, "upper_mark_eV": -15.0}, "In 5s": {"electrons_per_atom": 1.6, "centre_eV": -5.26, "lower_mark_eV": -7.0, "upper_mark_eV": -2.0}, "In 5p": {"electrons_per_atom": 3.3, "centre_eV": -1.64, "lower_mark_eV": -4.1, "upper_mark_eV": -0.3}}, "states_at_the_fermi_level_per_eV_per_atom": 0.56, "mean_states_per_eV_per_atom_in_ranges_from_the_fermi_level": {"−1.5 to 0 eV": 0.5, "−0.3 to 0 eV": 0.51, "0 to 0.3 eV": 0.45, "0 to 1.5 eV": 0.25}, "shares_at_the_fermi_level_percent": {"In 5p": 80, "In 5s": 3, "the rest": 17}, "states_at_the_fermi_level_per_eV_per_atom_of_its_element": {"In 5s": 0.051, "In 5p": 1.35}}, "structure": {"cell": {"a": 4.424, "b": 8.553, "c": 17.621}, "sites": [["K", "4i", 0, 0, 0.4039], ["Mg", "4j", 0.5, 0, 0.0828], ["Mg", "8l", 0, 0.1902, 0.1788], ["In", "4g", 0, 0.1893, 0], ["In", "4j", 0.5, 0, 0.2473]], "relaxed_in": "r²SCAN", "starting_structure": "a calculated one from the Alexandria database"}, "ground_state": {"method": "r²SCAN", "program": "our DFT code", "energy_above_hull_meV_per_atom": 26, "magnetic_order": "none"}, "notes_on_the_results": {"notes": ["Within 1.5 eV of the Fermi level the density of states, per eV and atom and averaged over about 0.1 eV, is highest (0.60) at −0.85 eV. It stays above half of that from −2.33 to +0.28 eV, which reaches beyond those 1.5 eV. Within 1.5 eV of the Fermi level it is lowest (0.15) at +0.75 eV."]}, "run_times": {"this_property": ["Our DFT code, r²SCAN single point with density of states (12 atoms, 8×8×8 k-mesh, 15×15×15 k-mesh for the density of states): 2.2 min on 16 vCPUs (Intel Xeon)."]}}